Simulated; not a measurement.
{"formula": "LiTl3Zr2S6", "space_group": "C2/m", "property": "relaxed structure and formation energy", "method": {"name": "r²SCAN", "program": "our DFT code", "known_error": "On compounds other than oxides and halides in our tests, it missed measured formation enthalpies by 0.06 eV per atom and volumes by 1.6% on average. Its competing phases and elements may have used any of our builds. Put on one zero, their energies agreed within 0.13 meV per atom in nine of ten, but about one magnetic run in fifty ended in another state."}, "notes": ["A learned potential took the relaxation's first steps, and DFT finished it. No distortion of lower symmetry was looked for, except any that an order of spins or orbitals brings, so the crystal may be unstable against one.", "The values with spin–orbit coupling rest on a further run, with no atom moved. All the others leave it out. In our tests on six compounds, our DFT code and VASP differed by 0.01 eV per atom on average in the coupling's effect on the formation energy.", "The hull is built from a list of measured and predicted phases of these elements, in the same method. Most of those were relaxed by a learned potential and then loosely by DFT, which in a few left the potential's cell as it was.", "In our tests the cohesive energies of 22 transition metals missed by 0.4 eV per atom on average, and a compound carries its elements' errors in proportion.", "Without spin–orbit coupling, which lowers free atoms of Tl, Pb, Bi and Po, the cohesive energy is too high.", "A label such as Tl1 counts that element's sites, in the structure's order.", "Our list of phases has no other structure of this formula, so none was compared.", "The gap in r²SCAN is typically 20 to 30% too narrow, by our tests.", "With spin–orbit coupling a gap in r²SCAN is usually too narrow, so it needn't be nearer the real one than the gap without."], "values": {"formation_energy_eV_per_atom": -1.31, "energy_above_hull_meV_per_atom": 9, "cohesive_energy_eV_per_atom": 4.39, "band_gap_eV": 1.26, "gap_is_direct": false, "least_direct_gap_eV": 1.59, "density_g_per_cm3": 5.87, "volume_Å3_per_atom": 23.46, "magnetic_order": "none", "formation_energy_with_spin_orbit_eV_per_atom": -1.273, "band_gap_with_spin_orbit_eV": 1.14, "least_direct_gap_with_spin_orbit_eV": 1.47, "dimensions_of_bonding": 3, "is_polar": false, "nearest_neighbours_Å": {"Zr–S": 2.57, "Li–S": 2.68, "Tl–S": 3.12}, "neighbours": {"Li": "6 S (2 at 2.68 and 4 at 2.75 Å) [LiS₆ octahedron, angles 85 to 95°]", "Tl1": "6 S (2 at 3.13 and 4 at 3.22 Å) and 6 Tl (4 at 3.78 and 2 at 3.89 Å)", "Tl2": "6 S (2 at 3.12, 2 at 3.20 and 2 at 3.21 Å) and 6 Tl (1 at 3.68, 2 at 3.78 and 3 at 3.89 Å)", "Zr": "6 S (2 at 2.57, 2 at 2.58 and 2 at 2.59 Å) [ZrS₆ octahedron, angles 84 to 93°]", "S1": "2 Zr at 2.57 Å, 1 Li at 2.68 Å and 3 Tl (1 at 3.13 and 2 at 3.21 Å)", "S2": "2 Zr at 2.58 and 2.59 Å, 1 Li at 2.75 Å and 3 Tl (1 at 3.12, 1 at 3.20 and 1 at 3.22 Å)"}, "shortest_distances_of_other_pairs_Å": {"Li–Zr": 3.81, "Zr–Zr": 3.81}, "lowest_mixture_of_other_formulas": [{"formula": "Tl2ZrS3", "space_group": "P2_1/m", "share_of_atoms": 0.75, "formation_energy_eV_per_atom": -1.181, "structure_is_from": "the Materials Project"}, {"formula": "Li2ZrS3", "space_group": "C2/m", "share_of_atoms": 0.25, "formation_energy_eV_per_atom": -1.732, "structure_is_by_analogy": true}], "energy_above_that_mixture_meV_per_atom": 9}, "structure": {"cell": {"a": 6.601, "b": 11.454, "c": 7.753, "beta": 106.16}, "sites": [["Li", "2a", 0, 0, 0], ["Tl", "2d", 0, 0.5, 0.5], ["Tl", "4h", 0, 0.1604, 0.5], ["Zr", "4g", 0, 0.3335, 0], ["S", "4i", 0.2856, 0, 0.813], ["S", "8j", 0.241, 0.1765, 0.1955]], "relaxed_in": "r²SCAN", "before_relaxation": {"source": "a calculated one from the Alexandria database", "space_group": "C2/m", "cell": {"a": 6.632, "b": 11.503, "c": 7.776, "beta": 106.24}, "sites": [["Li", "2a", 0, 0, 0], ["Tl", "2d", 0, 0.5, 0.5], ["Tl", "4h", 0, 0.1613, 0.5], ["Zr", "4g", 0, 0.3335, 0], ["S", "4i", 0.2849, 0, 0.8122], ["S", "8j", 0.2407, 0.1761, 0.1955]]}}, "notes_on_the_results": {"notes": ["Through its 6 S, Li shares edges with 6 Tl and 6 Zr, and corners with 6 Tl. Through its 6 S, each Tl shares edges with 2 Li, 6 Tl and 4 Zr, and corners with 2 Li and 4 Zr. Through its 6 S, Zr shares edges with 3 Li, 6 Tl and 3 Zr, and corners with 6 Tl.", "The formation energy is relative to bcc Li, hcp Tl, ω-Zr (lower in r²SCAN than its usual form) and orthorhombic S₈.", "No moments survive from a start with parallel spins.", "The band gap is indirect, from the zone-boundary point k = (0, 0, 0.5) to the zone-boundary point k = (0, 1, 0). The least direct gap lies at a point near k = (0, 0.13, 0.5). Here k is in the reciprocal axes of the conventional cell."]}, "run_times": {"relaxation_and_ground_state": ["The learned potential PET-MAD, first guess at the structure, which DFT may not use (12 atoms): 13 s on 4 vCPUs (AMD EPYC).", "Our DFT code, r²SCAN single point, 2 runs (12 atoms): 6 s (3×3×3 k-mesh) and 9 s (40 k-points, spin-polarised) on 4 vCPUs.", "Our DFT code, r²SCAN relaxation, 2 runs (12 atoms): 8 s (40 k-points, 6 steps) and 10 s (180 k-points, 5 steps) on 16 vCPUs (Intel Xeon).", "Our DFT code, r²SCAN single point with band energies (12 atoms, 40 k-points, bands at 92 k-points): 9 s on 16 vCPUs (Intel Xeon).", "Our DFT code, r²SCAN single point with band energies, 2 runs (12 atoms, 40 k-points): 11 s (bands at 23 k-points) and 16 s (bands at 54 k-points) on 4 vCPUs (Intel Xeon).", "Our DFT code, r²SCAN+SOC single point with band energies, 2 runs (12 atoms, 3×3×3 k-mesh): 6 s (with a search for the band edges over many further k-points) and 7 s (bands at 11 k-points) on 16 vCPUs.", "Together these used 14 vCPU-minutes."]}}